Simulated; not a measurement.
{"formula": "Rb5SrNbP4", "space_group": "Cc", "property": "spin–orbit splittings at the band edges", "method": {"name": "r²SCAN with spin–orbit coupling", "program": "dft", "known_error": "In our tests on 11 semiconductors with no atom heavier than tellurium, r²SCAN's split-off energies were typically 5% under the measured ones (in Carrier and Wei, arXiv:cond-mat/0403409), while its gaps are usually too narrow, and its spin splittings have had only one test against measurement (Sakano et al., arXiv:1205.3005)."}, "notes": ["The bands, and so the gap, were made self-consistent with spin–orbit coupling, with no atom moved.", "Coordinates of k are in the reciprocal axes of the conventional cell.", "The remaining notes are on the crystal's structure and ground state.", "The gap in r²SCAN+rVV10 is typically 20 to 30% too narrow, by our tests."], "structure": {"cell": {"a": 10.354, "b": 18.153, "c": 7.848, "beta": 94.24}, "sites": [["Rb", "4a", 0, 0.0286, 0], ["Rb", "4a", 0.0071, 0.3628, 0.3097], ["Rb", "4a", 0.231, 0.4284, 0.7577], ["Rb", "4a", 0.2943, 0.0678, 0.3425], ["Rb", "4a", 0.2975, 0.2659, 0.4974], ["Sr", "4a", 0.2022, 0.2352, 0.005], ["Nb", "4a", 0.0038, 0.1712, 0.6021], ["P", "4a", 0.0227, 0.1741, 0.2977], ["P", "4a", 0.1912, 0.1103, 0.736], ["P", "4a", 0.3036, 0.3888, 0.1641], ["P", "4a", 0.4971, 0.2042, 0.2093]], "relaxed_in": "r²SCAN+rVV10", "starting_structure": "a guess, made by putting other elements into another crystal's structure, and relaxing or resizing it with learned potentials"}, "values": {"r²SCAN_gap_without_the_coupling_eV": 1.27, "r²SCAN_gap_with_the_coupling_eV": 1.26, "valence_top_at": "Γ", "conduction_bottom_at": "near k = (0.08, 1, 0)", "valence_spin_splitting_meV": 0, "valence_spin_splitting_coefficient_α_eV_Å": "under 0.05", "conduction_spin_splitting_meV": 3, "conduction_spin_splitting_coefficient_α_eV_Å": "under 0.05"}, "ground_state": {"method": "r²SCAN+rVV10", "program": "dft", "energy_above_hull_meV_per_atom": 0, "magnetic_order": "none"}, "notes_on_the_results": {"notes": ["Without the coupling, neither edge is a threefold level that lies clear of the other bands, so no split-off energy is given.", "Spins at the valence edge: the band's two branches lie within 1 meV of each other. Near Γ they have no splitting that is linear in k, or one with a coefficient under 0.05 eV Å. The fit gives about 0.028, which is too small to be resolved here.", "Spins at the conduction edge: the band's two branches lie 3.0 meV apart. The edge lies 0.051 Å⁻¹ from the zone-boundary point k = (0, 1, 0), where time reversal makes them meet, and 1.1 meV lower than the band there. Near that point they have no splitting that is linear in k, or one with a coefficient under 0.05 eV Å. The fit gives about 0.031, which is too small to be resolved here."]}, "run_times": {"this_property": ["r²SCAN single point (22 atoms, 12 k-points): 28 s on 4 vCPUs (Intel Xeon).", "r²SCAN single point (22 atoms, 64 k-points): 30 s on 16 vCPUs (Intel Xeon).", "r²SCAN single point with band energies, 2 runs (22 atoms, 12 k-points): 23 s (bands at 20 k-points) and 32 s (bands at 46 k-points) on 16 vCPUs (Intel Xeon).", "r²SCAN+SOC single point with band energies (22 atoms, 12 k-points, with a search for the band edges over many further k-points): 2.7 min on 16 vCPUs (Intel Xeon).", "Together these used 67 vCPU-minutes."]}}